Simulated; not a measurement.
{"series": "Knocking atoms off amorphous HfO₂ with 6.7 OH per nm², then modified (OH replaced by Cl: 2 in the cell, or 1.7 per nm²), along the normal", "what_changes": "the kicked atoms", "about": "These values are gathered from the members' own records, and the series may have further members that aren't given here. A pair of members is compared in the methods that have both. The methods disagree on it if two put it in opposite orders, each by more than any stated margin, and it's otherwise too close to tell if one is within that margin. Signs are counted likewise. A percentage is null where the mean size is within the margin. Agreement between methods doesn't show that they're right.", "quantities": [{"quantity": "the least kick that takes it off, in eV", "methods_and_checks": ["Molecular dynamics in r²SCAN in VASP, on few k-points, with each threshold found to within 3%. Where surfaces are compared, each has one site, chosen for its few bonds to the host, and beside a foreign atom if any is. It needn't be the easiest site. A group's atoms all get the same velocity, and the threshold for a recoil of just one of them could be quite different. A sample was searched again in other functionals. Three thresholds in r²SCAN were checked against electron-beam damage. A threshold's largest part is the energy to free an atom, which was checked by 24 elements' cohesive energies, without zero-point or spin–orbit terms. In r²SCAN those are a mean of 0.36 eV (6%) off, and the differences between elements 0.51 eV (25%), of which 94% have the right sign. The three thresholds meet the marks that were set beforehand, and those differences miss theirs, of 20%. Neither check has a surface of this sort, so it's unchecked."], "members": [{"member": "Cl from atom 101, with 2 bonds to Hf", "note": "Its own record lists doubts.", "r²SCAN": 6.75}, {"member": "Hf from atom 82, with 7 bonds to Cl and O", "note": "HfCl(OH)₃ leaves. Its own record lists doubts.", "r²SCAN": 12.3}, {"member": "HfCl from atom 82, with 7 bonds to Hf and O", "note": "HfCl(OH)₃ leaves. Its own record lists doubts.", "r²SCAN": 13.1}]}, {"quantity": "the frozen removal energy, in eV", "methods_and_checks": ["In VASP, on few k-points. The energy to take the kicked atoms far away with every atom frozen, theirs and the slab's, as single points on the r²SCAN structure. The slab and the free atoms are each neutral, and each the lowest that a few starting spins led to. The other methods start from r²SCAN's electronic states, and only rVV10 has long-range dispersion. Nothing relaxes, so it's more than a desorption energy. It can't be measured."], "members": [{"member": "Cl from atom 101, with 2 bonds to Hf", "note": "Its own record lists doubts.", "r²SCAN": 5.76, "r²SCAN+rVV10": 5.9, "PBEsol": 5.87, "RPBE": 5.22, "HSE06": 5.65}, {"member": "Hf from atom 82, with 7 bonds to Cl and O", "note": "Its own record lists doubts.", "r²SCAN": 24.89, "r²SCAN+rVV10": 25.2, "PBEsol": 24.7, "RPBE": 22.27, "HSE06": 25.17}, {"member": "HfCl from atom 82, with 7 bonds to Hf and O", "note": "Its own record lists doubts.", "r²SCAN": 22.0, "r²SCAN+rVV10": 22.45, "PBEsol": 21.75, "RPBE": 19.16, "HSE06": 22.05}], "agreement": {"margin": 0.1, "all methods": {"on_each_member's_sign": {"agree": 3, "disagree": 0}, "on_each_pair's_order": {"agree": 3, "disagree": 0}}, "r²SCAN+rVV10 against r²SCAN": {"on_each_member's_sign": {"agree": 3, "disagree": 0}, "on_each_pair's_order": {"agree": 3, "disagree": 0}, "mean_difference": 0.3, "mean_absolute_difference_as_percent_of_the_mean_size": 1.7, "mean_absolute_difference_in_changes_between_members_as_percent_of_their_mean_size": 1.6}, "PBEsol against r²SCAN": {"on_each_member's_sign": {"agree": 3, "disagree": 0}, "on_each_pair's_order": {"agree": 3, "disagree": 0}, "mean_difference": -0.11, "mean_absolute_difference_as_percent_of_the_mean_size": 1.0, "mean_absolute_difference_in_changes_between_members_as_percent_of_their_mean_size": 1.9}, "RPBE against r²SCAN": {"on_each_member's_sign": {"agree": 3, "disagree": 0}, "on_each_pair's_order": {"agree": 3, "disagree": 0}, "mean_difference": -2.0, "mean_absolute_difference_as_percent_of_the_mean_size": 11.4, "mean_absolute_difference_in_changes_between_members_as_percent_of_their_mean_size": 12.0}, "HSE06 against r²SCAN": {"on_each_member's_sign": {"agree": 3, "disagree": 0}, "on_each_pair's_order": {"agree": 3, "disagree": 0}, "mean_difference": 0.0733, "mean_absolute_difference_as_percent_of_the_mean_size": 0.8, "mean_absolute_difference_in_changes_between_members_as_percent_of_their_mean_size": 2.0}}}]}